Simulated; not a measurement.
{"formula": "Ba2Au5Ga4", "space_group": "Fmmm", "property": "optical response and colour of a metal", "method": {"name": "r²SCAN", "program": "dft", "known_error": "In our tests on 21 metals, its reflectance near 633 nm missed the measured one by 4 percentage points in the median, but by 19 to 28 in copper, TiN and AuAl₂, and in an earlier test by 38 in VN."}, "notes": ["The spectrum is that of independent particles, without local fields or spin–orbit coupling. The free electrons' damping isn't calculated, but taken as 0.1 eV. The transitions between bands are smeared by 0.1 eV, and their lifetimes, which would smooth peaks and dips, are left out.", "A reflectance is a flat surface's at normal incidence, and the colour is that of its mirror reflection in daylight. They and ε are means over polarisations. The film is free-standing and has that mean ε, and the sunlight is AM1.5G. The sphere is far smaller than the wavelength, and a value for a range is a mean over photon energy.", "r²SCAN puts the filled d bands of Au too high, so any transitions from them begin too low, in a true metal by some tenths of an eV.", "The lowest plasmon is taken as the first energy at which ε₁ rises through zero with an ε₂ under 2, or under 5 if that zero is sharp. The strongest peak of energy loss can lie far higher. Over 8 eV ε₁ often grazes zero, so the plasmon can be many eV wide, and another zero could have counted. Its energy hasn't been tested against measurement."], "structure": {"cell": {"a": 6.263, "b": 10.988, "c": 14.873}, "sites": [["Ba", "8i", 0, 0, 0.3611], ["Au", "4a", 0, 0, 0], ["Au", "8e", 0.25, 0.25, 0], ["Au", "8f", 0.25, 0.25, 0.25], ["Ga", "16m", 0, 0.161, 0.1269]], "relaxed_in": "r²SCAN", "starting_structure": "a calculated one from the Alexandria database"}, "values": {"unscreened_plasma_energy_of_free_electrons_eV": 4.43, "least_unscreened_plasma_energy_over_polarisations_eV": 3.38, "polarisation_of_plasmon_and_onset": "along c", "lowest_plasmon_eV": 9.45, "interband_onset_eV": null, "reflectance_percent": {"450 nm": 57, "550 nm": 57, "633 nm": 62, "650 nm": 63}, "permittivity_at_633_nm": {"ε1": -7.2, "ε2": 16}, "interband_ε2": {"0.5 eV": 78, "0.75 eV": 47, "1 eV": 32, "1.25 eV": 25, "1.5 eV": 19, "2 eV": 15, "3 eV": 9.4, "5 eV": 4.8}, "plasmonic_quality_−ε1/ε2_at_633_nm": 0.46, "colour_CIELAB": {"L*": 81, "a*": 3, "b*": 1, "C*": 3}, "sunlight_absorbed_by_an_opaque_piece_percent": 36, "daylight_through_a_10_nm_film_percent": 29, "width_of_hyperbolic_range_eV": 0.0, "absorption_of_a_small_sphere_in_water_um2_per_um3": {"400 to 700 nm": 20, "700 to 1350 nm": 5.0}, "mean_interband_ε2_from_800_to_2500_nm": 37}, "ground_state": {"method": "r²SCAN", "program": "dft", "energy_above_hull_meV_per_atom": 64, "magnetic_order": "none"}, "notes_on_the_results": {"notes": ["The free electrons' plasma energy is 4.43 eV (4.3 along a, 3.4 along b and 5.4 along c). The plasmon is given for light polarised along c, where the crystal conducts best. With the transitions between bands, the lowest plasmon lies at 9.45 eV, where that polarisation's ε₁ rises through zero and ε₂, with the free electrons' part, is 1.7.", "For light polarised along c, the ε₂ of the transitions between bands is already over 1 at 0.3 eV, the lowest energy that is looked at, so no onset is given. A clear window, in which it stays under 1 just above the plasmon, is looked for only where the plasmon lies under 5 eV.", "At 633 nm, by axis, ε is −4.7 + 16i along a, −3.8 + 19i along b and −13 + 11i along c. Depending on the polarisation, it reflects 57% along a, 57% along b and 73% along c, a contrast of 16 points.", "The absorption of a small sphere of it in water has no strong, clear peak between 0.5 and 5 eV, but rises to 92 μm² per μm³ by 5 eV. The sphere's plasmon needs ε₁ near −3.5 and a small ε₂.", "From 4.27 eV to 5.28 eV, ε₁ is negative for one polarisation and positive for another, and that is the widest of several such stretches. But to count as hyperbolic it has to be larger in size than ε₂ in both, and no such range is 0.05 eV wide. Within that stretch it comes nearest at 4.80 eV, where ε is −1.5 + 5.0i along a, 0.60 + 5.5i along b and −2.0 + 4.2i along c."]}, "run_times": {"this_property": ["r²SCAN single point with independent-particle optics (11 atoms, 240 k-points, 120-point k-mesh for the optics, 168 bands, k·p interpolation between the k-points): 3.1 min on 4 vCPUs (Intel Xeon)."]}}